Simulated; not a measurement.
{"series": "Ions by the loss of PH3 from In(PH3)X2, in the gas", "what_changes": "the ligand X", "about": "These values are gathered from the members' own records, and the series may have further members that aren't given here. A pair of members is compared in the methods that have both. The methods disagree on it if two put it in opposite orders, each by more than any stated margin, and it's otherwise too close to tell if one is within that margin. Signs are counted likewise. A percentage is null where the mean size is within the margin. Agreement between methods doesn't show that they're right.", "quantities": [{"quantity": "the threshold at 0 K of dissociative ionisation, in eV", "methods_and_checks": ["A threshold is the least energy that an electron has to bring for the parts at rest, with no barrier or resonance calculated, and a negative one means that the step gives out energy. Single points in PySCF, in a triple-zeta basis with diffuse functions (quadruple zeta for CCSD(T)), on ωB97X-D3(BJ) structures, with a shared spin–orbit shift and, unless the value is vertical, zero-point energy. A member may never have been made. Each ion has the lowest form that any start reached. Other isomers weren't searched for, and may lie lower. The check that follows covers only the members that are marked as within it. On 16 measured thresholds of dissociative ionisation (of halomethanes, three hydrides and three carbonyls), ωB97M-V is off by a mean of 0.25 eV (2.1%), which passes the limit of 3% that was set beforehand, as do its trends."], "members": [{"member": "e⁻ + InH2(PH3) → InH2⁺ + PH3 + 2 e⁻ (X = H)", "ωB97M-V": 6.95, "PBE0-D3(BJ)": 7.09, "r²SCAN-D4": 7.19, "B2GP-PLYP-D3(BJ)": 7.03, "CCSD(T)": 7.0}, {"member": "e⁻ + InMe2(PH3) → InMe2⁺ + PH3 + 2 e⁻ (X = Me)", "ωB97M-V": 6.02, "PBE0-D3(BJ)": 6.08, "r²SCAN-D4": 6.18, "B2GP-PLYP-D3(BJ)": 6.05, "CCSD(T)": 6.08}, {"member": "e⁻ + InCl2(PH3) → InCl2⁺ + PH3 + 2 e⁻ (X = Cl)", "ωB97M-V": 8.52, "PBE0-D3(BJ)": 8.62, "r²SCAN-D4": 8.72, "B2GP-PLYP-D3(BJ)": 8.62, "CCSD(T)": 8.55}], "agreement": {"margin": 0.05, "all methods": {"on_each_member's_sign": {"agree": 3, "disagree": 0}, "on_each_pair's_order": {"agree": 3, "disagree": 0}}, "PBE0-D3(BJ) against ωB97M-V": {"on_each_member's_sign": {"agree": 3, "disagree": 0}, "on_each_pair's_order": {"agree": 3, "disagree": 0}, "mean_difference": 0.1, "mean_absolute_difference_as_percent_of_the_mean_size": 1.4, "mean_absolute_difference_in_changes_between_members_as_percent_of_their_mean_size": 3.2}, "r²SCAN-D4 against ωB97M-V": {"on_each_member's_sign": {"agree": 3, "disagree": 0}, "on_each_pair's_order": {"agree": 3, "disagree": 0}, "mean_difference": 0.2, "mean_absolute_difference_as_percent_of_the_mean_size": 2.8, "mean_absolute_difference_in_changes_between_members_as_percent_of_their_mean_size": 3.2}, "B2GP-PLYP-D3(BJ) against ωB97M-V": {"on_each_member's_sign": {"agree": 3, "disagree": 0}, "on_each_pair's_order": {"agree": 3, "disagree": 0}, "mean_difference": 0.07, "mean_absolute_difference_as_percent_of_the_mean_size": 1.0, "mean_absolute_difference_in_changes_between_members_as_percent_of_their_mean_size": 2.8}, "CCSD(T) against ωB97M-V": {"on_each_member's_sign": {"agree": 3, "disagree": 0}, "on_each_pair's_order": {"agree": 3, "disagree": 0}, "mean_difference": 0.0467, "mean_absolute_difference_as_percent_of_the_mean_size": 0.7, "mean_absolute_difference_in_changes_between_members_as_percent_of_their_mean_size": 1.2}}}, {"quantity": "the threshold at 0 K of dissociative attachment, with the electron on what remains, in eV", "methods_and_checks": ["A threshold is the least energy that an electron has to bring for the parts at rest, with no barrier or resonance calculated, and a negative one means that the step gives out energy. Single points in PySCF, in a triple-zeta basis with diffuse functions (quadruple zeta for CCSD(T)), on ωB97X-D3(BJ) structures, with a shared spin–orbit shift and, unless the value is vertical, zero-point energy. A member may never have been made. Each ion has the lowest form that any start reached. Other isomers weren't searched for, and may lie lower. Thresholds of attachment aren't checked against measurements."], "members": [{"member": "e⁻ + InH2(PH3) → InH2⁻ + PH3 (X = H)", "ωB97M-V": -1.06, "PBE0-D3(BJ)": -0.93, "r²SCAN-D4": -0.91, "B2GP-PLYP-D3(BJ)": -0.94, "CCSD(T)": -1.09}, {"member": "e⁻ + InMe2(PH3) → InMe2⁻ + PH3 (X = Me)", "ωB97M-V": -1.03, "PBE0-D3(BJ)": -0.88, "r²SCAN-D4": -0.89, "B2GP-PLYP-D3(BJ)": -0.97, "CCSD(T)": -1.09}, {"member": "e⁻ + InCl2(PH3) → InCl2⁻ + PH3 (X = Cl)", "ωB97M-V": -2.88, "PBE0-D3(BJ)": -2.73, "r²SCAN-D4": -2.72, "B2GP-PLYP-D3(BJ)": -2.85, "CCSD(T)": -2.93}], "agreement": {"margin": 0.05, "all methods": {"on_each_member's_sign": {"agree": 3, "disagree": 0}, "on_each_pair's_order": {"agree": 2, "disagree": 0, "too_close_to_tell": 1}}, "PBE0-D3(BJ) against ωB97M-V": {"on_each_member's_sign": {"agree": 3, "disagree": 0}, "on_each_pair's_order": {"agree": 2, "disagree": 0, "too_close_to_tell": 1}, "mean_difference": 0.143, "mean_absolute_difference_as_percent_of_the_mean_size": 8.7, "mean_absolute_difference_in_changes_between_members_as_percent_of_their_mean_size": 1.1}, "r²SCAN-D4 against ωB97M-V": {"on_each_member's_sign": {"agree": 3, "disagree": 0}, "on_each_pair's_order": {"agree": 2, "disagree": 0, "too_close_to_tell": 1}, "mean_difference": 0.15, "mean_absolute_difference_as_percent_of_the_mean_size": 9.1, "mean_absolute_difference_in_changes_between_members_as_percent_of_their_mean_size": 1.1}, "B2GP-PLYP-D3(BJ) against ωB97M-V": {"on_each_member's_sign": {"agree": 3, "disagree": 0}, "on_each_pair's_order": {"agree": 2, "disagree": 0, "too_close_to_tell": 1}, "mean_difference": 0.07, "mean_absolute_difference_as_percent_of_the_mean_size": 4.2, "mean_absolute_difference_in_changes_between_members_as_percent_of_their_mean_size": 4.9}, "CCSD(T) against ωB97M-V": {"on_each_member's_sign": {"agree": 3, "disagree": 0}, "on_each_pair's_order": {"agree": 2, "disagree": 0, "too_close_to_tell": 1}, "mean_difference": -0.0467, "mean_absolute_difference_as_percent_of_the_mean_size": 2.8, "mean_absolute_difference_in_changes_between_members_as_percent_of_their_mean_size": 1.6}}}]}